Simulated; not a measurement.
{"formula": "Fe(SO4)F", "space_group": "C2/c", "property": "refractive index and optical absorption", "method": {"name": "r²SCAN+U by independent particles, moved to HSE06's gap, without excitons, local fields, phonons or spin–orbit coupling", "program": "dft", "known_error": "We have no test on magnets, and in our tests on 54 other crystals with direct gaps over 1.2 eV, it missed the refractive index measured below the gap by 3% on average."}, "notes": ["In a magnet one shift for all transitions is crude, and those within an ion's own shell, which colour many such crystals, are missing.", "The onsets share the error of HSE06's gap. In our tests on 44 magnetic insulators of 3d metals, HSE06 missed the measured gap, mostly an edge of absorption, by 0.7 eV on average, and was usually too wide.", "The remaining notes are on the crystal's structure and ground state.", "In our tests on oxides, the gap in r²SCAN with a U missed measured ones by 0.5 eV on average, and was about as often too wide as too narrow.", "r²SCAN+U can choose the wrong magnetic order, or give one to a crystal that really has none."], "structure": {"cell": {"a": 7.345, "b": 7.091, "c": 7.334, "beta": 119.65}, "sites": [["Fe", "4c", 0.25, 0.25, 0], ["S", "4e", 0, 0.1352, 0.25], ["O", "8f", 0.0976, 0.2592, 0.162], ["O", "8f", 0.1615, 0.0174, 0.4187], ["F", "4e", 0, 0.6665, 0.25]], "relaxed_in": "r²SCAN+U (U = 2.5 eV on Fe)", "starting_structure": "a calculated one from the Materials Project"}, "values": {"refractive_index_at_long_wavelengths": 1.77, "electronic_permittivity": 3.14, "refractive_index_at_589_nm": 1.82, "refractive_index_at_589_nm_by_polarisation": {"at 59° from a": 1.77, "along b": 1.84, "at 29° from c": 1.87}, "birefringence_at_long_wavelengths": 0.07, "birefringence_at_589_nm": 0.094, "abbe_number": 18, "onset_of_direct_absorption_at_1_per_μm_eV": 3.89, "onset_above_band_gap_eV": 0.02, "onset_of_direct_absorption_at_10_per_μm_eV": 4.0, "direct_absorption_at_589_nm_per_μm": 0, "efficiency_of_an_ideal_solar_cell_0.5_μm_thick_by_direct_absorption_percent": 0.1}, "ground_state": {"method": "r²SCAN+U", "program": "dft", "energy_above_hull_meV_per_atom": 0, "magnetic_order": "antiferromagnetic"}, "notes_on_the_results": {"notes": ["Every transition is moved up by 1.14 eV, which makes the least direct gap 3.89 eV, as in HSE06. The band gap in HSE06 is 3.87 eV, and without phonons nothing is absorbed between the two.", "The transition across r²SCAN+U's least direct gap is weak: its Kane energy 2|p|²/m is 0.06 eV, as a mean over polarisations. No transition at that point up to 3.0 eV higher has a mean Kane energy of 1 eV.", "Some polarisation reaches 1 per μm at 3.89 eV, and at 3.99 eV all of them do, a spread of 0.09 eV.", "Up to 11 eV, the mean ε₂, smoothed, has 5 peaks, of which the lowest in energy and the most prominent are 4.3 at 4.3 eV, 2.2 at 5.2 eV, 1.8 at 6.6 eV and 0.51 at 9.5 eV."]}, "run_times": {"this_property": ["HSE06 single point with band energies (28 atoms, 3×3×3 k-mesh, bands at 5 k-points, spin-polarised): 4.6 min on 16 vCPUs (AMD EPYC).", "r²SCAN+U single point with independent-particle optics, 2 runs (28 atoms, 120 k-points, spin-polarised): 23 s (1 k-point for the optics, 62 empty bands) and 13 min (96 empty bands) on 16 vCPUs (AMD EPYC).", "Together these used 4.8 vCPU-hours."]}}